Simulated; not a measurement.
{"formula": "BaSn5Te7", "space_group": "Cmcm", "property": "relaxed structure and formation energy", "method": {"name": "r²SCAN+rVV10", "program": "dft"}, "notes": ["A learned potential took the relaxation's first steps, and DFT finished it. No distortion of lower symmetry was looked for, except any that an order of spins or orbitals brings, so the crystal may be unstable against one.", "The values with spin–orbit coupling rest on a further run, with no atom moved. All the others leave it out.", "The hull is built from a list of measured and predicted phases of these elements, in the same method. Most of those were relaxed by a learned potential and then loosely by DFT, which in a few left the potential's cell as it was.", "The states at the Fermi level are averaged over about 0.1 eV.", "A label such as Sn1 counts that element's sites, in the structure's order.", "The formation energy is relative to bcc Ba, grey Sn and trigonal Te.", "Our list of phases has no other structure of this formula, so none was compared."], "structure": {"cell": {"a": 4.479, "b": 14.471, "c": 26.657}, "sites": [["Ba", "4c", 0, 0.202, 0.25], ["Sn", "4a", 0, 0, 0], ["Sn", "8f", 0, 0.2753, 0.5718], ["Sn", "8f", 0, 0.4555, 0.1463], ["Te", "4c", 0, 0.5239, 0.25], ["Te", "8f", 0, 0.0993, 0.108], ["Te", "8f", 0, 0.1798, 0.6702], ["Te", "8f", 0, 0.3651, 0.0364]], "relaxed_in": "r²SCAN+rVV10", "before_relaxation": {"source": "a calculated one from the Alexandria database", "space_group": "Cmcm", "cell": {"a": 4.544, "b": 14.765, "c": 26.726}, "sites": [["Ba", "4c", 0, 0.2002, 0.25], ["Sn", "4a", 0, 0, 0], ["Sn", "8f", 0, 0.2759, 0.5724], ["Sn", "8f", 0, 0.4548, 0.1461], ["Te", "4c", 0, 0.5257, 0.25], ["Te", "8f", 0, 0.0983, 0.1087], ["Te", "8f", 0, 0.1793, 0.6711], ["Te", "8f", 0, 0.3646, 0.0366]]}}, "values": {"formation_energy_eV_per_atom": -0.532, "energy_above_hull_meV_per_atom": 26, "cohesive_energy_eV_per_atom": 3.38, "band_gap_eV": 0.0, "states_at_fermi_level_per_eV_per_atom": 0.47, "unenhanced_sommerfeld_coefficient_mJ_per_K2_per_mol_of_atoms": 1.11, "density_g_per_cm3": 6.24, "volume_Å3_per_atom": 33.22, "magnetic_order": "none", "formation_energy_with_spin_orbit_eV_per_atom": -0.524, "band_gap_with_spin_orbit_eV": 0.0, "states_at_fermi_level_with_spin_orbit_per_eV_per_atom": 0.46, "dimensions_of_bonding": 3, "is_polar": false, "nearest_neighbours_Å": {"Sn–Te": 2.94, "Ba–Te": 3.41}, "neighbours": {"Ba": "8 Te (2 at 3.41, 4 at 3.53 and 2 at 4.07 Å) [1 more Te at 4.66 Å]", "Sn1": "6 Te (4 at 3.13 and 2 at 3.22 Å) [SnTe₆ octahedron]", "Sn2 and Sn3": "6 Te at 2.94 to 3.22 Å [SnTe₆ octahedron, angles 86 to 95°]", "Te1": "2 Sn at 2.94 Å (141° apart) and 2 Ba at 3.41 Å", "Te2": "5 Sn (2 at 3.04 and 3 at 3.22 Å) and 1 Ba at 4.07 Å", "Te3": "3 Sn (1 at 2.96 and 2 at 3.04 Å) and 2 Ba at 3.53 Å", "Te4": "6 Sn at 3.13 to 3.21 Å"}, "lowest_mixture_of_other_formulas": [{"formula": "SnTe", "space_group": "Fm-3m", "share_of_atoms": 0.692, "formation_energy_eV_per_atom": -0.283, "structure_is_from": "the Materials Project"}, {"formula": "Ba2SnTe5", "space_group": "Pnma", "share_of_atoms": 0.308, "formation_energy_eV_per_atom": -1.176, "structure_is_from": "the Materials Project"}], "energy_above_that_mixture_meV_per_atom": 26}, "notes_on_the_results": {"notes": ["Through its 8 Te, Ba shares faces with 2 Ba, edges with 10 Sn, and corners with 6 Sn. Through its 6 Te, Sn1 shares edges with 12 Sn, and corners with 2 Ba and 4 Sn (Sn–Te–Sn 179°). Through its 6 Te, Sn2 shares edges with 2 Ba and 10 Sn, and corners with 5 Sn (Sn–Te–Sn 176 to 180°). Through its 6 Te, Sn3 shares edges with 3 Ba and 7 Sn, and corners with 2 Ba and 4 Sn (Sn–Te–Sn 141 to 180°).", "No lower state came from starting with parallel or opposed spins."], "on_the_method": {"known_error": "On compounds with a large volume per atom in our tests, it missed measured formation enthalpies by 0.06 eV per atom and volumes by 1.7% on average. Its competing phases and elements may have used any of our builds. Put on one zero, their energies agreed within 0.13 meV per atom in nine of ten, but about one magnetic run in fifty ended in another state."}}, "run_times": {"relaxation_and_ground_state": ["The learned potential PET-MAD, first guess at the structure, which DFT may not use (26 atoms): 18 s on 4 vCPUs (AMD EPYC).", "r²SCAN+rVV10 single point, 12 runs: from 13 s (26 atoms, 40 k-points, light settings) to 46 s (26 atoms, 108 k-points) on 16 vCPUs, summing to 6.4 min.", "r²SCAN+rVV10 relaxation, 2 runs (26 atoms): 76 s (48 k-points, 6 steps) and 1.9 min (108 k-points, 8 steps) on 16 vCPUs (Intel Xeon).", "r²SCAN+rVV10 single point with band energies (26 atoms, 54 k-points, bands at 86 k-points): 2.7 min on 16 vCPUs (Intel Xeon).", "r²SCAN+rVV10 single point with density of states (26 atoms, 40 k-points, 320-point k-mesh for the density of states): 28 s on 16 vCPUs (AMD EPYC).", "r²SCAN+rVV10+SOC single point with density of states (26 atoms, 40 k-points, 320-point k-mesh for the density of states): 4.7 min on 16 vCPUs (Intel Xeon).", "Together these used 4.7 vCPU-hours."]}}